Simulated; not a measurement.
{"formula": "Na2AgIrF8", "space_group": "P2/m", "property": "band gap", "method": {"name": "HSE06, without phonons or spin–orbit coupling", "program": "The DFT code (and the DFT code for the ground state's spin–orbit coupling)", "known_error": "In our one test on a magnet of a 4d or 5d metal HSE06's gap was about 2 eV wider than the measured one, and in 44 magnetic insulators of 3d metals it missed by 0.7 eV on average."}, "notes": ["Whether the gap is direct is judged in the zone of the magnetic cell, which is twice as large as the crystal's primitive cell and folds its bands.", "Spin–orbit coupling, which is left out, may change this gap.", "An atomic sphere holds only a third to three quarters of a 4d or 5d ion's spin.", "The remaining notes are on the crystal's structure and ground state.", "The magnetic orders were compared without spin–orbit coupling, which is strong on Ir, and can change which is lowest.", "r²SCAN can choose the wrong magnetic order, or give one to a crystal that really has none."], "structure": {"cell": {"a": 4.91, "b": 7.075, "c": 4.923, "beta": 92.19}, "sites": [["Na", "2i", 0, 0.2453, 0], ["Ag", "1g", 0.5, 0, 0.5], ["Ir", "1h", 0.5, 0.5, 0.5], ["F", "2m", 0.2064, 0, 0.201], ["F", "2n", 0.223, 0.5, 0.2129], ["F", "4o", 0.3159, 0.2937, 0.6752]], "relaxed_in": "r²SCAN", "starting_structure": "a calculated one from the Alexandria database"}, "values": {"band_gap_eV": 1.76, "gap_type": "indirect", "least_direct_gap_eV": 1.84, "band_gap_with_spin_orbit_eV": null, "sizes_of_the_largest_moments_within_atomic_spheres_μB": {"Ir": 0.56, "Ag": 0.55, "F": 0.11}}, "ground_state": {"method": "r²SCAN", "program": "The DFT code, and the DFT code for spin–orbit coupling, in r²SCAN's locally collinear form", "energy_above_hull_meV_per_atom": 15, "band_gap_eV": 0.46, "band_gap_with_spin_orbit_eV": 0.53, "magnetic_order": "antiferromagnetic"}, "notes_on_the_results": {"notes": ["HSE06 with spin–orbit coupling isn't set up here for magnets. The change that the coupling makes in r²SCAN would leave a gap of 1.83 eV, but what it does to this partly filled shell there needn't hold in HSE06.", "The remaining notes are on the crystal's structure and ground state.", "The crystal's structure is within 0.1 Å of space group Cmmm.", "The two runs' gaps are 0.56 eV with the coupling and 0.49 eV without it, and the gap that is given adds that change to the ground state's own. The spins' common axis was held where it started, and another may be lower in energy.", "With spin–orbit coupling, Ir's spin density can point many ways within each atom, and r²SCAN has no unique form for that. The run with it takes the locally collinear form, which follows the spin's direction at each point. The gap and Ir's spin can depend strongly on that choice, and on the code. The projected form, which is the DFT code's default and takes only the spin along one axis, tends to give narrower gaps, and the multicollinear form wider ones. None is known to be the most accurate."]}, "run_times": {"this_property": ["HSE06 single point with band energies (24 atoms, 24 k-points, bands at 6 k-points, spin-polarised): 75 s on 16 vCPUs (Intel Xeon)."]}}